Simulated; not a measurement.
{"formula": "SrTmCuSe3", "space_group": "Cmcm", "property": "orbital make-up of the electronic states", "method": {"name": "r²SCAN, with Löwdin's projections of the states", "program": "our DFT code", "known_error": "In our tests on 61 crystals, our DFT code and VASP agreed within 0.05 eV on a centre and 1 point on a share nine times in ten, but another choice of orbitals often changes a share by 10 to 60% of itself, and typically moves a centre by 0.1 eV, or by 0.3 for an early metal's d and 0.7 for a metal's p."}, "notes": ["Our DFT code projects the states on free atoms' orbitals, made orthogonal by Löwdin's method, and our own script averages over energy, so counts and shares are approximate.", "A shell's centre is the mean energy of the middle 80% of its filled states, over all its element's atoms, and its marks are the means around their 10% and 90% points. Its count includes its share of the bonds, so a formally empty shell has one too.", "Energies are from the valence-band top, and states are counted down to −12 eV, or −17 for Tm 5d and Se 4p. A shell may have gaps between its marks, so its centre is a mean and needn't be a level. Weight in a distant band can pull a mark far out, and the centre too.", "The shares of the highest filled and the lowest empty state are means over any states that are degenerate with them. Those within 0.3 eV can differ, since a flatter band nearby can outweigh that state.", "The rest of the states lies in shells that aren't named, such as most elements' outer s, or in no orbital, as between the atoms. Most metals' empty p shells aren't projected on, so their neighbours' counts and shares take in part of that weight.", "The empty d shell of Sr is projected on for the shares, and not for the counts.", "The d shells of Sr and Tm are wide enough to take in part of the neighbours' states, so their weight in the filled states can be too high.", "These states are calculated without spin–orbit coupling, which would split Se 4p.", "The remaining notes are on the crystal's structure and ground state.", "Tm is calculated as trivalent, with its 4f electrons held in the core, so their moment and levels are left out. Its PAW file is pslibrary's, regenerated with an added f projector that was set by agreement with VASP.", "Tm's empty 4f level may really lie below the conduction band, and narrow the gap.", "r²SCAN puts Cu's and Ag's filled d levels too high, so such a compound's gap is typically 0.6 to 1.1 eV too narrow, and can close."], "structure": {"cell": {"a": 4.055, "b": 13.528, "c": 10.473}, "sites": [["Sr", "4c", 0, 0.2486, 0.25], ["Tm", "4a", 0, 0, 0], ["Cu", "4c", 0, 0.5282, 0.25], ["Se", "4c", 0, 0.9228, 0.25], ["Se", "8f", 0, 0.363, 0.5644]], "relaxed_in": "r²SCAN", "starting_structure": "a calculated one from the Alexandria database"}, "values": {"filled_shells": {"Tm 5d": {"electrons_per_atom": 1.9, "centre_eV": null, "lower_mark_eV": null, "upper_mark_eV": -1.2}, "Cu 3d": {"electrons_per_atom": 9.8, "centre_eV": -1.94, "lower_mark_eV": -3.4, "upper_mark_eV": -0.8}, "Se 4p": {"electrons_per_atom": 5.0, "centre_eV": -2.89, "lower_mark_eV": -4.5, "upper_mark_eV": -0.9}}, "shares_within_0.3_eV_of_the_valence_band_top_percent": {"Se 4p": 59, "Cu 3d": 36, "Sr 4d": 2, "Tm 5d": 2, "the rest": 2}, "shares_within_0.3_eV_of_the_conduction_band_bottom_percent": {"Tm 5d": 54, "Sr 4d": 28, "Se 4p": 6, "Cu 3d": 4, "the rest": 7}, "shares_of_the_highest_filled_state_percent": {"Se 4p": 64, "Cu 3d": 34, "Sr 4d": 1, "the rest": 1}, "shares_of_the_lowest_empty_state_percent": {"Tm 5d": 53, "Sr 4d": 29, "Cu 3d": 6, "Se 4p": 5, "the rest": 7}}, "ground_state": {"method": "r²SCAN", "program": "our DFT code", "energy_above_hull_meV_per_atom": 0, "magnetic_order_without_4f_moments": "none"}, "notes_on_the_results": {"notes": ["Part of Tm 5d lies far down, among the s bands, which pull its lower mark down to −12.1 eV, and can pull its centre too, which comes out at −3.88 eV, so neither is given as a value."]}, "run_times": {"this_property": ["Our DFT code, r²SCAN single point with density of states, 2 runs (12 atoms, 147 k-points, 1,176-point k-mesh for the density of states): 59 to 61 s each on 16 vCPUs (Intel Xeon).", "Of these, the runs added for the analysis of the shells (methods run: r²SCAN) used 16 vCPU-minutes.", "Of these, the runs added for the analysis of the band edges (methods run: r²SCAN) used 16 vCPU-minutes.", "A calculation may also rest on runs that weren't added for it."]}}